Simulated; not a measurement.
{"property": "how strain changes a hop's barrier", "host": "anatase TiO2", "formula": "TiO2", "defect": "an interstitial H", "symbol": "H_i", "method": "Plane-wave PAW DFT, in a supercell of 162 sites with one k-point away from Γ, Gaussian smearing of 0.01 eV and no symmetry, at 0 K and without vibrations, dispersion or spin–orbit coupling. The starts are the lowest form and the highest saddle of the lowest path for long-range travel that a search with elastic bands had found in r²SCAN, without strain and with an older build. r²SCAN relaxed the atoms to 0.005 eV/Å without strain, and to 0.01 at each strain of the series. The saddle, to twice those forces, came from a minimum-mode search that tested its curvature and order once but not its ends, and was mostly followed by relaxations across that mode and our own Newton steps along it. HSE06 and PBEsol each moved the atoms again, without strain. Each method has its own lattice and elastic constants, and its cutoff's middle is 570 eV in r²SCAN, 510 eV in HSE06 and 510 eV in PBEsol. Each relaxed cell was searched for lower electronic states. A strained one starts from the unstrained structure and magnetic order, so another form may come lower under strain. Dipoles come from the stress less the perfect supercell's, averaged over the defect's own symmetry. Charged formation energies have Kumagai and Oba's correction, with r²SCAN's static permittivity and its slope in the strain. Their dipoles take the band edge's own slope, in place of the program's estimated offset. A barrier is a plain difference of energies.", "known_error": "This kind missed its check against measurements. The main methods missed five measured migration volumes, all small, by 93% of their mean size on average. Only one was in a host with a gap, germanium, where r²SCAN has the right sign but over twice the size. No saddle's anisotropy was checked. A migration volume can depend on the supercell's size, mostly in oxides and Ge. In r²SCAN a larger supercell changed 13 of 77 migration volumes by over 10% and 0.5 Å³, with a median of 19% among those. Ten of them were among the 32 in oxides, and two among the five in Ge.", "definitions": "Strain and stress are positive in tension. The conventional cell's a lies along x and its b in the plane of x and y, and tensors are listed as xx, yy, zz, yz, xz and xy. The elastic dipole is minus the formation energy's slope in the strain, with the atoms' chemical potentials fixed. The relaxation volume is that energy's slope in the pressure, where 1 Å³ is 6.24 meV/GPa. It's the crystal's change of volume at a fixed number of sites. An atom's listed neighbours are only its nearest, and may leave out bonds that are over about a tenth longer. A charged defect's values depend on where its electrons go, and have the Fermi level tied to the valence band's top unless they name the conduction band. Where a strain splits either edge, dipoles and slopes take its mean. The barrier is the saddle's energy over the lowest form's, which needn't lie beside it, and leaves out the defect's formation. The migration dipole is the saddle's less the mean over the lowest form's orientations, and a positive migration volume means that pressure raises the barrier. Under biaxial strain the crystal is a film on the named plane with a free face, and under uniaxial stress a bar along the named direction with free sides, both by linear elasticity. Slopes are for the printed orientation under each equivalent plane or direction. The series takes at each sign the one that lowers the energy most, as if the defect could turn, and does so for the form and the saddle separately, so it gives the easiest copy of this hop, which needn't be enough for long-range travel. The barrier's slopes hold only while a strain splits the lowest form's orientations by less than kT.", "notes": ["This host's static permittivity grows quickly under tension, and its inverse is extrapolated linearly, so charged states' values there are less sure.", "Another saddle on the path lay within 0.15 eV of this one, and could become the highest under strain.", "This charge needn't be the stable one at a given Fermi level.", "Without strain, one such path runs only within one plane, or any equivalent one, and the search found none as low that spreads further."], "host_crystal": {"space_group": "I4_1/amd", "a_b_c_Å": {"r²SCAN": [3.777, 3.777, 9.581], "HSE06": [3.759, 3.759, 9.586], "PBEsol": [3.77, 3.77, 9.553]}, "volume_per_atom_Å3": {"r²SCAN": 11.39, "HSE06": 11.29, "PBEsol": 11.31}, "bulk_modulus_GPa": {"r²SCAN": 189, "HSE06": 201, "PBEsol": 181}, "elastic_constants_in_r²SCAN_GPa": {"C11": 363, "C12": 159, "C13": 152, "C33": 209, "C44": 51, "C66": 65}, "band_gap_eV": {"r²SCAN": 2.52, "HSE06": 3.71, "PBEsol": 2.1}, "gap_under_pressure_meV_per_GPa": {"r²SCAN": -3.4, "HSE06": -1.3, "PBEsol": -7.5}}, "lowest_form": {"charge": 1, "net_spin_μB": 0, "structure_in_r²SCAN": {"point_group_within_0.1_Å": "m", "in_words": "One H lies between the sites, with 1 O at 0.97 Å. The host's other largest moves are O by 0.32 Å.", "nearest_atoms_Å": ["H 0.00 0.00 0.00", "O 0.97 0.00 0.12"]}, "Bader_charges_and_volumes_in_r²SCAN": "H +0.62 e and 1.8 Å³; the perfect host's O -1.19 e and 13.6 Å³; the perfect host's Ti +2.37 e and 6.9 Å³", "elastic_dipole_eV": {"r²SCAN": [2.5, 4.7, 3.3, 0.0, 0.5, 0.0], "HSE06": [2.7, 4.9, 3.4, 0.0, 0.5, 0.0], "PBEsol": [2.3, 4.2, 3.2, 0.0, 0.5, 0.0]}, "relaxation_volume_Å3": {"r²SCAN": 2.9, "HSE06": 2.8, "PBEsol": 2.8}, "relaxation_volume_with_the_Fermi_level_at_the_conduction_band_Å3": {"r²SCAN": 2.3, "HSE06": 2.6, "PBEsol": 1.6}}, "saddle": {"charge": 1, "net_spin_μB": 0, "structure_in_r²SCAN": {"point_group_within_0.1_Å": "mm2", "in_words": "One H lies between the sites, with 1 O at 0.98 Å. The host's other largest moves are O by 0.35 Å.", "nearest_atoms_Å": ["H 0.00 0.00 0.00", "O 0.00 0.01 0.98"]}, "Bader_charges_and_volumes_in_r²SCAN": "H +0.60 e and 1.8 Å³", "elastic_dipole_eV": {"r²SCAN": [7.0, 3.9, 3.5, 0.0, 0.0, 0.0], "HSE06": [6.8, 4.3, 4.1, 0.0, 0.0, 0.0], "PBEsol": [6.5, 3.7, 3.3, 0.0, 0.0, 0.0]}, "relaxation_volume_Å3": {"r²SCAN": 3.5, "HSE06": 3.7, "PBEsol": 3.4}, "relaxation_volume_with_the_Fermi_level_at_the_conduction_band_Å3": {"r²SCAN": 3.0, "HSE06": 3.5, "PBEsol": 2.2}}, "hop": {"largest_moves_between_its_ends": "H by (0.0, -2.5, 0.0) Å", "barrier_eV": {"r²SCAN": 0.49, "HSE06": 0.51, "PBEsol": 0.49}, "migration_dipole_eV": {"r²SCAN": [3.4, 0.3, 0.3, 0.0, 0.0, 0.0], "HSE06": [3.1, 0.5, 0.7, 0.0, 0.0, 0.0], "PBEsol": [3.3, 0.5, 0.1, 0.0, 0.0, 0.0]}, "migration_volume_Å3": {"r²SCAN": 0.7, "HSE06": 0.9, "PBEsol": 0.6}, "slopes_of_the_barrier": {"meV_per_%_of_biaxial_strain": {"(0 0 1)": {"r²SCAN": -34, "HSE06": -25, "PBEsol": -36}}, "meV_per_%_of_strain_under_uniaxial_stress": {"[1 0 0]": {"r²SCAN": -32, "HSE06": -26, "PBEsol": -32}, "[0 1 0]": {"r²SCAN": 5, "HSE06": 5, "PBEsol": 2}}}, "classical_rates_with_an_assumed_prefactor_of_1e13_per_s": {"at_400_°C": {"log10_of_hops_per_s": {"r²SCAN": 9.3, "HSE06": 9.2, "PBEsol": 9.3}, "factor_at_1_GPa_of_pressure": {"r²SCAN": 0.93, "HSE06": 0.91, "PBEsol": 0.94}, "range_of_the_methods_in_decades": 0.1}}}, "agreement_of_the_methods": "Each of the defect's volumes and slopes has 3 methods. Of the 7 that aren't close to zero, they agree on every sign, and their range is a median 29% of the largest size.", "series_in_r²SCAN": {"hydrostatic_pressure": {"volume_change_%": [-1.5, 0.0, 1.5], "pressure_GPa": [2.9, 0.0, -2.78], "lowest_form": {"mean_distance_from_H_to_its_1_nearest_O_Å": [0.974, 0.974, 0.974]}, "saddle": {"mean_distance_from_H_to_its_1_nearest_O_Å": [0.977, 0.976, 0.976]}, "barrier_eV": [0.505, 0.495, 0.481]}, "biaxial_strain_on_(0 0 1)": {"strain_%": [-2.0, -1.0, 0.0, 1.0, 2.0], "stress_GPa": [-5.89, -2.97, 0.0, 3.04, 6.17], "volume_change_per_unit_strain": 0.54, "lowest_form": {"mean_distance_from_H_to_its_1_nearest_O_Å": [0.978, 0.975, 0.974, 0.974, 0.974]}, "saddle": {"mean_distance_from_H_to_its_1_nearest_O_Å": [0.977, 0.977, 0.976, 0.975, 0.974]}, "barrier_eV": [0.562, 0.527, 0.495, 0.459, 0.416]}, "uniaxial_stress_along_[1 0 0]_unless_another_is_named": {"strain_%": [-1.0, 0.0, 1.0], "stress_GPa": [-2.46, 0.0, 2.42], "volume_change_per_unit_strain": 0.22, "lowest_form": {"direction": ["[1 0 0]", null, "[0 1 0]"], "mean_distance_from_H_to_its_1_nearest_O_Å": [0.974, 0.974, 0.974]}, "saddle": {"direction": ["[0 1 0]", null, "[1 0 0]"], "mean_distance_from_H_to_its_1_nearest_O_Å": [0.976, 0.976, 0.975]}, "barrier_eV": [0.503, 0.495, 0.474]}}, "run_times": ["r²SCAN relaxation and search for lower states of the perfect supercell, in the DFT code (162 atoms): 199 s on 8 vCPUs (AMD EPYC).", "r²SCAN relaxation and search for lower states, in the DFT code (163 atoms): 213 s on 8 vCPUs (AMD EPYC).", "r²SCAN relaxations and searches for lower states under strain of the perfect supercell, in the DFT code, 4 runs (162 atoms): 384 to 749 s each on 8 vCPUs (AMD EPYC).", "r²SCAN relaxations and searches for lower states under strain, in the DFT code (163 atoms): 2,770 s on 8 vCPUs (AMD EPYC).", "r²SCAN saddle search and search for lower states, in the DFT code (163 atoms): 812 s on 8 vCPUs (AMD EPYC).", "r²SCAN saddle searches and searches for lower states under strain, in the DFT code (163 atoms): 2,465 s on 8 vCPUs (AMD EPYC).", "HSE06 relaxation and search for lower states of the perfect supercell, in the DFT code (162 atoms): 39 s on one H200.", "HSE06 relaxation and search for lower states, in the DFT code (163 atoms): 39 s on one H200.", "HSE06 saddle search and search for lower states, in the DFT code (163 atoms): 39 s on one H200.", "PBEsol relaxation and search for lower states of the perfect supercell, in the DFT code (162 atoms): 100 s on 8 vCPUs (AMD EPYC).", "PBEsol relaxation and search for lower states, in the DFT code (163 atoms): 115 s on 8 vCPUs (AMD EPYC).", "PBEsol saddle search and search for lower states, in the DFT code (163 atoms): 121 s on 8 vCPUs (AMD EPYC)."]}